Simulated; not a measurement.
{"formula": "Sc4S", "space_group": "R-3m", "property": "pair of antisites", "of": {"defect": "S and Sc on each other's sites", "charge": 0}, "method": {"name": "r²SCAN supercell, relaxed in a fixed cell", "program": "dft", "known_error": "It wasn't checked against measurement; in our tests larger cells changed it by up to 0.52 eV, and may change it by more where the two atoms aren't neighbours or leave their sites."}, "notes": ["An element's sites are numbered in the order in which the structure lists them.", "The remaining notes are on the crystal's structure and ground state.", "r²SCAN can give a metal moments that are too large, or that the real one lacks, and can choose the wrong order."], "values": {"energy_to_exchange_two_nearby_atoms_eV": null}, "structure": {"cell": {"a": 3.438, "c": 33.465}, "sites": [["Sc", "6c", 0, 0, 0.2056], ["Sc", "6c", 0, 0, 0.381], ["S", "3a", 0, 0, 0]], "relaxed_in": "r²SCAN", "starting_structure": "a calculated one from the Alexandria database"}, "ground_state": {"method": "r²SCAN", "program": "dft", "energy_above_hull_meV_per_atom": 63, "magnetic_order": "antiferromagnetic"}, "notes_on_the_results": {"notes": ["Its energy isn't settled. It changes the moments of atoms over 5.5 Å away by up to 0.3 μB, so the supercell has left the crystal's magnetic state. In a supercell of 90 atoms that repeats every 10.3 Å, the calculation gave 5.03 eV for the exchange of S–Sc1 (4.71 Å). The cell's net moment changed by 1.27 μB. A lone swap's energy in this crystal may be very different, so nothing here counts as a value. A learned potential (PET-OMat) gave DFT its first guess. S–Sc2 (2.55 Å) doesn't count, since on relaxing one of the two atoms goes back to its own site. But the exchange of S–Sc2 (2.55 Å) then leaves another defect, with an atom of S 3.4 Å from the nearest S site. That takes only about 1.5 eV, on the relaxation's k-points and with no further check, so the crystal may disorder more easily than its swap suggests."]}, "run_times": {"this_property": ["The learned potential PET-OMat, relaxations of a supercell with an antisite pair, 2 runs (90 atoms): 94 s (2 defect positions) and 1.9 min (1 defect position) on 16 vCPUs (AMD EPYC).", "r²SCAN relaxation in a fixed cell, 6 runs (90 atoms, 9 k-points, spin-polarised): from 7.8 min (8 steps) to 24 min (19 steps) on 16 vCPUs, summing to 85 min.", "r²SCAN single point, 12 runs (spin-polarised): from 32 s (10 atoms, 81 k-points) to 24 min (90 atoms, 72 k-points) on 16 vCPUs, summing to 87 min.", "Together these used 47 vCPU-hours.", "Its runs, timed or not, include those on the perfect crystal."]}}